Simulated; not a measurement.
{"formula": "Y2PtGa", "space_group": "P4/mmm", "property": "Bader charges", "method": {"name": "r²SCAN, with Bader's analysis of the density", "program": "our DFT code", "known_error": "In our tests on over 100 crystals, our DFT code's and VASP's mean charges of an element differed by 0.01 e in the median, and by about 0.3 e at most, in perchlorates, where our DFT code's match a calculation with all the electrons."}, "notes": ["A Bader charge is not an oxidation state: in a salt it's usually smaller, and in an alloy it also counts how the atoms share the space.", "Our own script averages the atoms' charges, and gives any maximum of the density on a bond between two like atoms of a non-metal or metalloid to those atoms.", "Electrons between the atoms, as in an electride, count as an atom's unless the density has a maximum there.", "The values leave out spin–orbit coupling."], "structure": {"cell": {"a": 4.943, "c": 3.585}, "sites": [["Y", "2e", 0, 0.5, 0.5], ["Pt", "1a", 0, 0, 0], ["Ga", "1c", 0.5, 0.5, 0]], "relaxed_in": "r²SCAN", "starting_structure": "a calculated one from the Alexandria database"}, "values": {"mean_charges_e": {"Y": 1.65, "Pt": -2.03, "Ga": -1.26}, "mean_basin_volumes_Å3": {"Y": 15.6, "Pt": 30.7, "Ga": 25.8}}, "ground_state": {"method": "r²SCAN", "program": "our DFT code", "energy_above_hull_meV_per_atom": 108, "magnetic_order": "none"}, "notes_on_the_results": {"notes": ["The remaining notes are on the crystal's structure and ground state.", "Another structure of this formula, one from Alexandria in space group P2_1/m, lies 80 meV per atom below the crystal."]}, "run_times": {"this_property": ["Our DFT code, r²SCAN single point with Bader charges (4 atoms, 2,420 k-points): 17 s on 4 vCPUs (Intel Xeon)."]}}